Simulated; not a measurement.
{"property": "capture of carriers at a defect's level", "host": "4H-SiC", "formula": "SiC", "space_group": "P6_3mc", "defect": "F on a site of C next to N on a site of C", "symbol": "F_C–N_C", "level": "(+1/0)", "lies_on": "the hexagonal site of C and the quasi-cubic site of C", "method": "Every value is calculated by DFT, and not measured, in our plane-wave PAW DFT code. Each is under its method's name: the screened hybrid HSE06; DD-r²SCAN, which is r²SCAN with a share of 1/ε∞ = 0.151 of unscreened exact exchange; the middle-range hybrid HISS; or plain r²SCAN, whose gap is too narrow. The cell has 160 sites, on r²SCAN's lattice, with a shifted 2×2×2 k-mesh and smooth cutoffs centred on 510 eV (HSE06 and HISS) and 570 eV (DD-r²SCAN and r²SCAN). Each charge's start came from a search of many sites, shapes and spins in r²SCAN and HSE06, on an earlier build. HSE06 relaxed those starts. To find two states that a downhill path joins, one charge's structure is then given the other charge and relaxed. Each method relaxed both states at those spins, and followed each along the line through the minima, with closed shells kept unpolarised. Lower electronic states were searched for at both minima's structures, and not at the other points. The points take a looser SCF tolerance than the default, which moved a test's energy by under 0.2 meV. Where the carrier leaves its orbital on the defect, the difference of the two curves is extended as a straight line. Levels have Kumagai and Oba's correction (Phys. Rev. B 89, 195205), and count from that method's own band edges. The ions beyond the cell are added, as a second vibration that a point charge displaces, to the relaxation energies, Huang–Rhys factors, light, barriers and cross-sections. Cross-sections follow Alkauskas, Yan and Van de Walle (Phys. Rev. B 90, 075202), on each method's anharmonic curves. All take HSE06's electron–phonon coupling with the bands within 26 meV of the edge, uncorrected for the cell's charge, and a point charge's Sommerfeld factor at HSE06's harmonic mean mass. That analysis is by our own code. There is no spin–orbit coupling, dispersion term, vibrational entropy or narrowing of the gap by vibrations.", "lab_check": {"result": "This kind missed most of the marks that were set before it was compared with measurements. Only its levels passed. The figures are HSE06's, mostly for Si, Ge and GaN, and no gate oxide or silicon nitride was checked.", "levels": "Passed in HSE06 and DD-r²SCAN, and missed in the other two. 55 of 57 were found, and missed by 0.13 eV on average (10% of the gap), and by up to 0.67. DD-r²SCAN's missed by 0.13, HISS's by 0.18 and r²SCAN's by 0.28. Differences within a host missed by 0.14 eV, which is 90% of their mean size, though those over 0.2 eV had the right sign in 93% of pairs. The only three in oxides (Ga₂O₃ and ZnO) were all about 0.4 eV too shallow (34 to 71% of their depth). HSE06's gaps of GaN and AlN are 8% too narrow, and the other hybrids' 5 to 16% too wide. Oxides' gaps may be further off.", "relaxation_energies": "Missed. 20 were too large by 0.17 eV on average (53% of the measured mean), as an offset and not a factor, and the other hybrids' were larger still. In GaN about 0.07 eV of that comes from how the measured ones are defined. Changes within a host were good to 28%, and those over 0.1 eV had the right sign in 96% of pairs. Ten phonon energies were 37% too low, largely as they leave out the ions beyond the cell.", "light": "Missed. All 16 energies were too low, by 0.45 eV on average (17%; DD-r²SCAN's missed by 12% and HISS's by 11%) and by up to 1.3 in ZnO, though changes over 0.2 eV within a host all had the right sign. Ten widths in GaN were within 11% on average, but their order was unreliable.", "cross_sections": "Missed badly. 30 of 44 got a value. The 16 that release under three times their relaxation energy were off by a median factor of 10, and by up to 10⁵. The other 14 were off by a median factor of about 6,000, and by up to 10¹⁰ or more, nearly all too low, as were all 7 at attractive centres.", "barriers": "Missed. The cross-sections' own had a value for only 11, which missed by 0.02 eV on average, or as much as their size. Of the 16 classical barriers on the curves, 8 were under 0.1 eV, and the rest were 0.12 to 2.3 eV. So a high barrier or a small cross-section here doesn't show that the real capture is slow."}, "known_error": "A random sample, of 69 levels of 25 defects, was repeated in HSE06 in a cell about twice as large, at one k-point. In gaps over 2 eV the levels moved by 0.3% of the gap on average, the relaxation energies by 1.5% of their mean and the barriers by 5% of theirs. In narrower gaps those were 1.3%, 7% and 27%, the last mostly in a few cases. Cross-sections typically moved under twofold, but at worst by over 10⁵ (in Ge). By the later, fuller set of those repeats, about one in nine distances between the minima, and one in seven Huang–Rhys factors, moved by 10% or more. Searching 26 crossings in all coordinates changed their barriers by about 20% of their mean, and lowered 5 by over 0.1 eV. In a small cell, VASP's HSE06 repeated 172 sums of the two relaxation energies to 0.3% of their mean in the wider gaps, and to 0.5% in the narrower. In one more it ended in another electronic state, and was 55% higher. A barrier that rests on an extended curve is rough. Searching 61 defects again, with three times the random moves, found a lower state at 7 of their 183 stable charges (4%).", "definitions": "Q is the mass-weighted distance along the straight line from the higher charge's minimum (x = 0) to the lower's (x = 1). A charge's relaxation energy is its energy at the other's structure above its own minimum. Its phonon energy is from the cell's curvature along Q about that minimum, and its Huang–Rhys factor counts the phonons in its relaxation. A barrier on the curves is the least classical energy at which the two states meet, with the carrier at its band's edge. Tunnelling or a crossing off the line can make a real activation energy far lower, and a repulsive centre's field adds to it. Marcus's is (released − λ)²/4λ, for the mean relaxation energy λ, where the two are within twofold. A capture is inverted if it releases more than the final charge's relaxation energy. Light's energies are vertical ones, between the level and that band's edge. They're given where they lie in the gap and both charges keep the carrier on the defect, and don't show that it glows. A width is at half height, for a Gaussian. It takes one vibration along the line for all those in the cell, and so is narrower than they would give wherever soft and stiff ones both take part. A cross-section is for direct capture by many phonons alone, into one final structure, and is the coefficient over √(3kT/m), with the density-of-states mass. It leaves out capture through excited or hydrogen-like states, other vibrations, Auger capture and light, so a real one can be far larger. The carrier is taken to be in its band, though many oxides trap holes by themselves. A host's atom between the sites, with an empty site beside it, has sometimes just swung aside by about 1 Å, with its bonds whole. A small v is a vacancy.", "notes_with_values_in_HSE06_unless_they_name_another_method": ["Some of these results are doubtful; see the notes after them."], "band_gap_eV": {"HSE06": 3.14, "DD-r²SCAN": 3.5, "HISS": 3.68, "r²SCAN": 2.61}, "level_above_valence_band_eV": {"HSE06": 1.74, "DD-r²SCAN": 1.94, "HISS": 2.15, "r²SCAN": 1.38}, "distance_between_the_minima_u½Å": {"HSE06": 4.28, "DD-r²SCAN": 4.11, "HISS": 4.26, "r²SCAN": 4.06}, "longest_move_of_an_atom_Å": {"HSE06": 0.55, "DD-r²SCAN": 0.53, "HISS": 0.55, "r²SCAN": 0.53}, "part_of_each_relaxation_energy_from_ions_beyond_the_cell_eV": 0.09, "states": [{"charge": 1, "net_spin_μB": 1, "structure_in_HSE06": "One N lies on a 4-fold site of C, with 3 Si at 1.79 to 1.81 Å. One F lies between the sites, with 2 Si at 1.74 to 1.75 Å. A 4-fold site of C is empty, 3.26 Å from the N and 1.06 Å from the F. Those two atoms are 2.50 Å apart. Of the host's other atoms, these have drawn together: Si–Si from 3.08 to 2.42 Å.", "relaxation_energy_eV": {"HSE06": 1.09, "DD-r²SCAN": 1.1, "HISS": 1.29, "r²SCAN": 0.97}, "phonon_energy_meV": {"HSE06": 27, "DD-r²SCAN": 28, "HISS": 29, "r²SCAN": 27}, "Huang_Rhys_factor": {"HSE06": 38.0, "DD-r²SCAN": 37.0, "HISS": 42.0, "r²SCAN": 34.0}}, {"charge": 0, "net_spin_μB": 0, "structure_in_HSE06": "One N lies 0.42 Å from a 4-fold site of C, with 3 Si at 1.74 to 1.80 Å and 1 F at 2.25 Å. One F lies between the sites, with 2 Si at 1.62 to 1.99 Å. A 4-fold site of C is empty, 3.46 Å from the N and 1.45 Å from the F. Those two atoms are 2.25 Å apart. Of the host's other atoms, these have drawn together: Si–Si from 3.08 to 2.40 Å.", "relaxation_energy_eV": {"HSE06": 0.64, "DD-r²SCAN": 0.64, "HISS": 0.69, "r²SCAN": 0.6}, "phonon_energy_meV": {"HSE06": 28, "DD-r²SCAN": 28, "HISS": 29, "r²SCAN": 27}, "Huang_Rhys_factor": {"HSE06": 20.0, "DD-r²SCAN": 20.0, "HISS": 21.0, "r²SCAN": 19.0}}], "electron_capture": {"reaction": "F_C–N_C(+1) + e⁻ → F_C–N_C(0)", "centre": "attractive", "energy_released_eV": {"HSE06": 1.4, "DD-r²SCAN": 1.56, "HISS": 1.53, "r²SCAN": 1.23}, "barrier_on_the_curves_eV": {"HSE06": "not found, as the level stops moving", "DD-r²SCAN": "not found, as the level stops moving", "HISS": "not found, as the level stops moving", "r²SCAN": "not found, as the level stops moving"}, "Marcus's_barrier_eV": {"HSE06": 0.08, "DD-r²SCAN": 0.14, "HISS": 0.07, "r²SCAN": 0.06}, "emitted_light_eV": {"HSE06": 0.76, "DD-r²SCAN": 0.92, "HISS": 0.84, "r²SCAN": 0.63}, "its_width_at_0_K_eV": {"HSE06": 0.26, "DD-r²SCAN": 0.27, "HISS": 0.27, "r²SCAN": 0.27}, "absorbed_light_that_frees_the_carrier_eV": {"HSE06": 2.49, "DD-r²SCAN": 2.66, "HISS": 2.82, "r²SCAN": 2.19}, "no_cross_section": "The curves give none."}, "hole_capture": {"reaction": "F_C–N_C(0) + h⁺ → F_C–N_C(+1)", "centre": "neutral", "energy_released_eV": {"HSE06": 1.74, "DD-r²SCAN": 1.94, "HISS": 2.15, "r²SCAN": 1.38}, "barrier_rests_on_an_extended_curve_in": "r²SCAN", "barrier_on_the_curves_eV": {"r²SCAN": 0.09}, "Marcus's_barrier_eV": {"HSE06": 0.22, "DD-r²SCAN": 0.33, "HISS": 0.34, "r²SCAN": 0.11}, "emitted_light_eV": {"HSE06": 0.65, "DD-r²SCAN": 0.84, "HISS": 0.86, "r²SCAN": 0.41}, "its_width_at_0_K_eV": {"HSE06": 0.37, "DD-r²SCAN": 0.39, "HISS": 0.41}, "absorbed_light_that_frees_the_carrier_eV": {"HSE06": 2.38, "DD-r²SCAN": 2.59, "HISS": 2.84, "r²SCAN": 1.98}, "direct_multiphonon_cross_section_at_300_K_cm²": {"HSE06": 5.1e-17, "DD-r²SCAN": 4e-18, "HISS": 5.5e-18, "r²SCAN": 7.9e-16}, "its_range_among_the_hybrids_in_decades": 1.1, "in_HSE06": {"coupling_eV_per_u½Å": 0.01, "coupling_taken_at": "F_C–N_C(+1)", "Sommerfeld_factor_at_300_K": 1.0, "coefficient_at_300_K_cm³_per_s": 4.7e-10, "cross_section_cm²": {"150 K": 3.5e-17, "450 K": 8.1e-17}, "its_activation_energy_near_300_K_eV": 0.02}}, "agreement_between_methods": {"the_level_lies": {"in the gap's upper half": "HSE06, DD-r²SCAN, HISS and r²SCAN"}, "the_electron's_capture_is": {"inverted": "HSE06, DD-r²SCAN, HISS and r²SCAN"}, "the_hole's_capture_is": {"inverted": "HSE06, DD-r²SCAN, HISS and r²SCAN"}, "range_of_λ_among_the_hybrids_as_percent_of_its_mean": 14}, "atoms_in_HSE06": {"orbital_that_takes_the_carrier": "By Löwdin's projections at x = 0.4 and one k-point, which can make like atoms differ, it has 38% on Si7 (mostly p), 12% on Si1 (mostly p) and 8% on Si2 (mostly p), and 7% on the half of the atoms that is furthest from the defect.", "bonds_and_near_distances_that_change_most_Å_from_+1_to_0": ["Si2–F1 1.755 → 1.986", "Si2–C2 1.828 → 1.953", "Si1–F1 1.744 → 1.625", "Si7–C4 1.851 → 1.961", "Si8–Si1 2.695 → 2.626", "Si9–C3 1.932 → 1.874"], "columns": "atom | place at x = 0, in Å from the defect's middle | move to x = 1, in Å | moments at x = 0 and 1, in μB | Bader charges likewise", "nearest_atoms": ["N1 | 0.84 -0.72 1.55 | 0.03 -0.05 0.21 | 0.01 0.00 | -2.33 -2.35", "F1 | -0.15 0.56 -0.36 | 0.43 -0.26 0.23 | 0.04 0.00 | -1.01 -0.99", "Si1 | 0.75 -0.67 -1.22 | 0.12 0.00 -0.08 | 0.10 0.00 | 2.11 2.09", "Si2 | -0.65 2.24 -0.38 | -0.19 -0.34 -0.11 | 0.01 0.00 | 2.92 2.38", "Si3 | 0.84 -2.46 1.98 | 0.01 -0.03 0.05 | 0.00 0.00 | 2.93 2.95", "Si4 | 2.35 0.15 1.98 | 0.01 -0.02 0.04 | 0.00 0.00 | 2.93 2.94", "Si5 | -0.67 0.17 2.00 | 0.01 -0.03 0.05 | 0.01 0.00 | 2.92 2.93", "Si6 | -0.55 0.03 -3.14 | 0.03 0.03 0.03 | 0.04 0.00 | 2.16 2.20", "Si7 | -2.37 -0.84 -0.55 | 0.10 0.29 0.00 | 0.35 0.00 | 2.24 1.99", "C1 | -0.70 2.02 1.45 | -0.03 -0.09 -0.05 | 0.00 0.00 | -2.85 -2.82", "C2 | 0.86 2.88 -1.19 | -0.09 -0.13 0.00 | 0.00 0.00 | -2.87 -2.79", "C3 | -2.21 2.81 -1.17 | -0.08 0.06 -0.02 | 0.00 0.00 | -2.85 -2.86", "C4 | -2.26 -2.56 -1.21 | 0.05 0.17 0.01 | 0.05 0.00 | -2.87 -2.79", "Si8 | 2.43 0.19 -3.15 | 0.04 0.01 -0.04 | 0.01 0.00 | 2.87 2.88", "Si9 | -2.24 4.64 -0.54 | -0.01 -0.01 -0.01 | 0.00 0.00 | 2.83 2.86"]}, "curves_in_HSE06": {"columns": "x | Q in u½Å | the cell's energy in eV above its own minimum, of F_C–N_C(+1) | of F_C–N_C(0). Brackets mark a point that the curve leaves out, as one charge's electrons are changing their state there or before it, and a dash one that wasn't obtained.", "points": ["-1.12 | -4.79 | 2.621 | 3.445", "-0.85 | -3.63 | 1.421 | 2.222", "-0.58 | -2.48 | 0.621 | 1.384", "-0.32 | -1.37 | 0.179 | 0.880", "0.00 | 0.00 | 0.000 | 0.552", "0.20 | 0.86 | 0.058 | 0.436", "0.40 | 1.71 | 0.205 | 0.323", "0.60 | 2.57 | 0.410 | 0.187", "0.80 | 3.43 | 0.668 | 0.058", "1.00 | 4.28 | 1.002 | 0.000", "1.33 | 5.68 | 1.756 | 0.229", "1.51 | 6.49 | 2.346 | 0.629", "1.74 | 7.44 | (3.272) | 1.433", "1.95 | 8.35 | – | 2.646"]}, "host_crystal": {"primitive_cell_Å": ["3.0779 0.0000 0.0000", "-1.5390 2.6655 0.0000", "0.0000 0.0000 10.0772"], "supercell_matrix": [[0, 4, 0], [2, -1, -1], [-5, -2, 0]], "nearest_image_Å": 12.3, "means_over_directions_in_r²SCAN": {"optical_permittivity": 6.64, "static_permittivity": 10.0, "mean_longitudinal_optical_phonon_meV": 121}, "masses_of_one_band_and_valley_in_HSE06": {"electron": {"density_of_states": 0.35, "harmonic_mean": 0.34}, "hole": {"density_of_states": 1.6, "harmonic_mean": 0.68}}}, "notes_on_the_results": {"notes_with_values_in_HSE06_unless_they_name_another_method": ["This F_C–N_C(+1) lies 0.21 eV above the lowest that was found at that charge, and so is metastable. The level between the two charges' lowest states is at 1.95 eV from the valence band's edge.", "In F_C–N_C(+1), F has left its site.", "F_C–N_C(+1) is never the lowest charge (a negative U), by at least 0.26 eV: +2 and 0 are equal at 2.22 eV from the valence band's edge.", "In F_C–N_C(0), F has left its site.", "In HSE06, DD-r²SCAN, HISS and r²SCAN the level stops moving along the line before it reaches the conduction band. An excited state, which an extended curve may follow, or other motions could still take it there, so this doesn't show that electrons are captured slowly."]}, "run_times": ["HSE06 relaxation and search for lower electronic states in our DFT code, 4 runs (160 atoms): 27 to 37 s each on one H100.", "HSE06 in our DFT code: both charges' relaxations, the points of both curves, and the searches for lower electronic states (160 atoms): 221 s on one H100.", "HSE06 relaxation of the perfect supercell, and band edges in the primitive cell, in our DFT code (160 atoms): 17 s on one H200.", "HSE06 electron–phonon couplings with the band edges in our DFT code (160 atoms): 140 s on one H100.", "DD-r²SCAN in our DFT code: both charges' relaxations, the points of both curves, and the searches for lower electronic states (160 atoms): 338 s on one H100.", "DD-r²SCAN relaxation of the perfect supercell, and band edges in the primitive cell, in our DFT code (160 atoms): 17 s on one H200.", "HISS in our DFT code: both charges' relaxations, the points of both curves, and the searches for lower electronic states (160 atoms): 275 s on one H100.", "HISS relaxation of the perfect supercell, and band edges in the primitive cell, in our DFT code (160 atoms): 24 s on one H200.", "r²SCAN in our DFT code: both charges' relaxations, the points of both curves, and the searches for lower electronic states (160 atoms): 1,429 s on 32 vCPUs (Intel Xeon 6975P-C).", "r²SCAN relaxation of the perfect supercell, and band edges in the primitive cell, in our DFT code (160 atoms): 28 s on 32 vCPUs (AMD EPYC)."]}